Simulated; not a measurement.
{"formula": "Zr6Tl2H", "space_group": "Fm-3m", "property": "Bader charges", "method": {"name": "r²SCAN, with Bader's analysis of the density", "program": "our DFT code", "known_error": "In our tests on over 100 crystals, our DFT code's and VASP's mean charges of an element differed by 0.01 e in the median, and by about 0.3 e at most, in perchlorates, where our DFT code's match a calculation with all the electrons."}, "notes": ["A Bader charge is not an oxidation state: in a salt it's usually smaller, and in an alloy it also counts how the atoms share the space.", "Our own script averages the atoms' charges, and gives any maximum of the density on a bond between two like atoms of a non-metal or metalloid to those atoms.", "Electrons between the atoms, as in an electride, count as an atom's unless the density has a maximum there.", "The values leave out spin–orbit coupling."], "structure": {"cell": {"a": 8.971}, "sites": [["Zr", "24e", 0.2505, 0, 0], ["Tl", "8c", 0.25, 0.25, 0.25], ["H", "4a", 0, 0, 0]], "relaxed_in": "r²SCAN", "starting_structure": "a calculated one from the Alexandria database"}, "values": {"mean_charges_e": {"Zr": 0.7, "Tl": -1.68, "H": -0.81}, "mean_basin_volumes_Å3": {"Zr": 19.0, "Tl": 30.2, "H": 6.1}}, "ground_state": {"method": "r²SCAN", "program": "our DFT code", "energy_above_hull_meV_per_atom": 8, "magnetic_order": "none"}, "run_times": {"this_property": ["Our DFT code, r²SCAN single point with Bader charges (9 atoms, 8×8×8 k-mesh): 21 s on 4 vCPUs (Intel Xeon)."]}}